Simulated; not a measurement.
{"formula": "FeHBr4", "space_group": "Cc", "property": "magnetic ordering temperature, exchange couplings and magnons", "method": {"name": "r²SCAN+U+rVV10 (U = 2.5 eV on Fe) fit to collinear orders' energies, with a classical Monte Carlo", "program": "The DFT code and UppASD 6.0.2", "known_error": "On oxides and fluorides with a U it was mostly too low, and came within a quarter of the measured ordering temperature for 7 of 9 in our first test but only 1 of 11 in a second, where it gave 0.1 to 2 times the measured one, and it was far too high for a ferromagnetic iodide."}, "notes": ["These values belong to the calculated collinear order, which may well not be the real one, and another order would have others.", "The couplings are from the energies of collinear orders, with the relaxed crystal held. 21 runs were made, in cells of up to 24 atoms. The k-meshes have 16 to 27 points. The order's distortion, which is averaged out of the structure, is left out of these runs too. It lowers the calculated order, so the model can understate that order's stability and its ordering temperature.", "The model leaves out anisotropy, which can hold a collinear order against a small gain.", "The Curie–Weiss temperature is much rougher than an ordering temperature, and can have the wrong sign where couplings compete.", "A coupling's neighbours are the number of such pairs that an atom of its first site has, on average.", "With the same couplings, quantum spins S would have mean-field and Curie–Weiss temperatures (S + 1)/S times as large as these classical ones.", "With a U the couplings and magnons may still be too strong. Classical spins order too low, which can hide that in the temperature.", "The remaining notes are on the crystal's structure and ground state.", "In our tests on five chlorides and bromides, the gap in r²SCAN with a U was up to 1.5 eV too narrow.", "r²SCAN+U+rVV10 can choose the wrong magnetic order, or give one to a crystal that really has none."], "caution": "Some of these results are doubtful; see the notes after them.", "structure": {"cell": {"a": 8.712, "b": 12.371, "c": 7.736, "beta": 124.12}, "sites": [["Fe", "4a", 0, 0.1323, 0], ["H", "4a", 0.0795, 0.3526, 0.2479], ["Br", "4a", 0.035, 0.2518, 0.7984], ["Br", "4a", 0.2169, -0.0006, 0.1744], ["Br", "4a", 0.1981, 0.4609, 0.2761], ["Br", "4a", 0.4574, 0.2668, 0.738]], "relaxed_in": "r²SCAN+U+rVV10 (U = 2.5 eV on Fe)", "starting_structure": "a calculated one from the Alexandria database"}, "values": {"neel_temperature_K": null, "mean_field_temperature_K": null, "curie_weiss_temperature_K": -47, "model_keeps_the_order": false, "magnon_bandwidth_meV": null, "mean_spins_with_what_they_induce_μB": {"Fe": 5.0}, "chief_couplings": [{"pair": "Fe–Fe", "distance_Å": 4.85, "neighbours": 2, "spins": "half opposed", "J_meV": -0.73}, {"pair": "Fe–Fe", "distance_Å": 5.07, "neighbours": 2, "spins": "half opposed", "J_meV": -0.63}, {"pair": "Fe–Fe", "distance_Å": 7.57, "neighbours": 2, "spins": "opposed", "J_meV": -1.32}, {"pair": "Fe–Fe", "distance_Å": 7.57, "neighbours": 2, "spins": "opposed", "J_meV": -0.63}, {"pair": "Fe–Fe", "distance_Å": 7.74, "neighbours": 2, "spins": "opposed", "J_meV": -0.84}, {"pair": "Fe–Fe", "distance_Å": 7.75, "neighbours": 2, "spins": "opposed", "J_meV": -0.3}, {"pair": "Fe–Fe", "distance_Å": 7.83, "neighbours": 2, "spins": "half opposed", "J_meV": -0.58}, {"pair": "Fe–Fe", "distance_Å": 7.99, "neighbours": 2, "spins": "half opposed", "J_meV": -1.02}, {"pair": "Fe–Fe", "distance_Å": 8.71, "neighbours": 2, "spins": "parallel", "J_meV": 0.01}, {"pair": "Fe–Fe", "distance_Å": 8.9, "neighbours": 2, "spins": "parallel", "J_meV": -0.04}, {"pair": "Fe–Fe", "distance_Å": 8.9, "neighbours": 2, "spins": "parallel", "J_meV": -0.02}]}, "ground_state": {"method": "r²SCAN+U+rVV10", "program": "dft", "energy_above_hull_meV_per_atom": 76, "magnetic_order": "antiferromagnetic"}, "notes_on_the_results": {"notes": ["They are fitted to E = −Σ J e·e over pairs of unit vectors, so a positive J favours parallel spins. There are 11 couplings, out to 8.9 Å, which take in those of longer bonds. The fit misses the energies by 0.00 meV per spin, where those energies span 9.2 meV per spin.", "All of one atom's couplings add up to: Fe +6.08 meV. In such a sum each counts as positive where it favours this order. In the model, parallel spins lie 9.2 meV per spin above this order, with the structure held.", "Cooled in UppASD, the model ends in a spiral or canted state, 0.44 meV per spin below this order. That gain is 12.7% of the cooled state's energy. In that state the Fe–Fe pairs at 4.85 Å that are opposed in this order have a mean cosine of +0.36, and the Fe–Fe pairs at 7.99 Å that are parallel in this order have a mean cosine of −0.73.", "In a classical Monte Carlo (UppASD) the cooled state orders at 19 K, against 27 K in mean field. Since that state isn't the collinear order that was calculated, neither of its temperatures is given as a value.", "The remaining notes are on the crystal's structure and ground state.", "The crystal's relaxation moved far from the starting structure.", "In its magnetic order, a distortion strains the crystal by up to 0.3% and shifts atoms by up to 0.01 Å, which is averaged out in the structure that is given."]}, "run_times": {"this_property": ["r²SCAN+U+rVV10 single point, 20 runs (spin-polarised): from 9 s to 33 s (both of those: 24 atoms, 18 k-points) on 16 vCPUs, summing to 6.7 min.", "r²SCAN+U+rVV10 single point (12 atoms, 3×3×3 k-mesh, spin-polarised): 36 s on 4 vCPUs (Intel Xeon).", "UppASD, classical Heisenberg Monte Carlo temperature scan with the model's ground state (4 spins and 44 couplings per cell, supercells of some thousands of spins): 3.3 min on 16 vCPUs (AMD EPYC).", "Together these used 2.7 vCPU-hours."]}}